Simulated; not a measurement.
{"formula": "MoCl3", "space_group": "P-31c", "property": "Bader charges", "method": {"name": "r²SCAN+U+rVV10 (U = 2.7 eV on Mo), with Bader's analysis of the density", "program": "our DFT code", "known_error": "In our tests on over 100 crystals, our DFT code's and VASP's mean charges of an element differed by 0.01 e in the median, and by about 0.3 e at most, in perchlorates, where our DFT code's match a calculation with all the electrons."}, "notes": ["A Bader charge is not an oxidation state: in a salt it's usually smaller, and in an alloy it also counts how the atoms share the space.", "Our own script averages the atoms' charges, and gives any maximum of the density on a bond between two like atoms of a non-metal or metalloid to those atoms.", "The remaining notes are on the crystal's structure and ground state.", "r²SCAN+U+rVV10 can choose the wrong magnetic order, or give one to a crystal that really has none."], "caution": "The crystal's structure or ground state is in some doubt; see the notes after the results.", "values": {"mean_charges_e": {"Mo": 1.74, "Cl": -0.58}, "mean_basin_volumes_Å3": {"Mo": 13.9, "Cl": 27.7}}, "structure": {"cell": {"a": 6.193, "c": 11.684}, "sites": [["Mo", "2a", 0, 0, 0.25], ["Mo", "2c", "1/3", "2/3", 0.25], ["Cl", "12i", 0.0106, 0.3335, 0.1293]], "relaxed_in": "r²SCAN+U+rVV10 (U = 2.7 eV on Mo)", "starting_structure": "a measured one from the Crystallography Open Database"}, "ground_state": {"method": "r²SCAN+U+rVV10", "program": "our DFT code", "energy_above_hull_meV_per_atom": 0, "magnetic_order": "antiferromagnetic"}, "notes_on_the_results": {"notes": ["The remaining notes are on the crystal's structure and ground state.", "Its volume ends 9% larger than in the measured structure from which it began, which is beyond the usual error.", "The crystal's relaxation began in space group C2/c with 16 atoms in the primitive cell, and ended within 0.03 Å of the higher symmetry of space group P-31c.", "The gap in r²SCAN+U+rVV10 may be too narrow, but a U on Mo or W can also open a gap in a crystal that is really a metal."]}, "run_times": {"this_property": ["Our DFT code, r²SCAN+U+rVV10 single point with Bader charges (16 atoms, 108 k-points, spin-polarised): 56 s on 16 vCPUs (AMD EPYC)."]}}